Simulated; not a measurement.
{"formula": "YNiGe3", "space_group": "Cmmm", "property": "phonon-limited electrical resistivity", "method": {"name": "Harmonic phonons and their coupling to the electrons by linear response in r²SCAN, without spin–orbit coupling, and then the Boltzmann equation, whose result our own script scales to the converged plasma energy", "program": "dft", "known_error": "In our tests it gave 0.35 to 1.6 times the measured resistivities of 37 compounds, and typically 0.85 times."}, "notes": ["The mesh of phonons stands for a supercell 12 Å wide. The electrons' smearing of 0.4 eV, with which the phonons were calculated, can hide a weak charge-density wave. For the sums over the Fermi surface, the phonons and their coupling were interpolated onto a much denser mesh.", "The resistivity that is given without an axis is the inverse of the conductivity's mean over directions, the mean free path is a mean too, and the plasma energy a root mean square.", "In our tests on 20 superconductors, λ in r²SCAN was typically 1.5 times the value inferred from experiment."], "caution": "Some of these results are doubtful; see the notes after them.", "structure": {"cell": {"a": 4.073, "b": 21.48, "c": 4.082}, "sites": [["Y", "4i", 0, 0.1685, 0], ["Ni", "4j", 0, 0.39, 0.5], ["Ge", "4i", 0, 0.4428, 0], ["Ge", "4j", 0, 0.0574, 0.5], ["Ge", "4j", 0, 0.2837, 0.5]], "relaxed_in": "r²SCAN", "starting_structure": "a calculated one from the Materials Project"}, "values": {"resistivity_300K_microohm_cm": 28, "resistivity_by_axis_300K_microohm_cm": {"a": 19, "b": 88, "c": 24}, "resistivity_rise_300K_percent_per_K": 0.35, "resistivity_77K_microohm_cm": 5.1, "resistivity_of_8nm_wire_along_best_of_three_axes_300K_microohm_cm": 35, "current_weighted_mean_free_path_300K_nm": 8.2, "drude_lifetime_300K_fs": 10, "electronic_thermal_conductivity_by_wiedemann_franz_300K_W_per_m_K": 26, "plasma_energy_eV": 4.2, "plasma_energy_by_axis_eV": {"a": 4.9, "b": 2.5, "c": 4.6}, "root_mean_square_fermi_speed_1e6_m_per_s": 0.7, "states_of_both_spins_at_fermi_level_per_eV_per_atom": 0.24, "electron_phonon_coupling_lambda": 0.43, "transport_electron_phonon_coupling": 0.43, "phonon_energy_below_which_half_of_the_transport_coupling_lies_meV": 13, "phonon_energy_below_which_half_of_the_resistivity_at_77K_lies_meV": 12}, "ground_state": {"method": "r²SCAN", "program": "dft", "energy_above_hull_meV_per_atom": 0, "magnetic_order": "none"}, "notes_on_the_results": {"notes": ["In μΩ cm, the resistivity is 1207 times the transport coupling, λ_tr, over the square of the plasma energy in eV, times 0.97 for how fully 300 K excites the phonons, and times 0.97 for the rest: the current favours the states that scatter least, and the bands change within kT of the Fermi level. The rise with temperature and the value at 77 K are by Ziman's formula, which at 77 K lay 10 to 80% above the full Boltzmann equation in our tests.", "The wire is a square one along a, the best of three directions at right angles, whose walls scatter every electron diffusely. Wires in other directions may differ: in our two tests on cubic metals, they gave up to 7% more in NiAl, and about twice as much in ReO₃.", "The mean free path isn't scaled to the converged plasma energy, and its convergence with the mesh for the Fermi surface wasn't checked. With an eighth of the points on the mesh for the Fermi surface, the resistivity comes out 4% lower, and changes by up to 5% along single directions, and the wire's differs by 15%. The full mesh's density of states is within 3% of the converged one. The phonons' own mesh wasn't refined. The phonons were calculated directly at none of the wavevectors that would double the primitive cell, so an instability there could be missed."]}, "run_times": {"this_property": ["r²SCAN single point, 2 runs (10 atoms): 10 s (60 k-points) and 19 s (560 k-points) on 4 vCPUs (AMD EPYC).", "r²SCAN relaxation (10 atoms, 243 k-points, 3 steps): 10 s on 16 vCPUs (AMD EPYC).", "r²SCAN DFPT electron–phonon coupling with its ground state, Boltzmann resistivity and Eliashberg equations (10 atoms, 243 k-points, 9-point q-mesh, 4,608-point fine k- and q-mesh): 87 min on 60 vCPUs (Intel Xeon).", "Together these used 87 vCPU-hours."]}}